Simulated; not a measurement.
{"film": "amorphous In–Zn oxide (In:Zn = 1:5)", "defect": "a doubly ionised oxygen vacancy", "series": "Oxygen vacancies in whole cells of amorphous In–Ga–Zn oxides, from film to film", "method": "Plane-wave PAW DFT in our DFT code, at the one k-point (¼, ¼, ¼) and at the film's own fixed lattice. r²SCAN found the structures, with the middle of a smooth cutoff at 330 eV in the searches and then at 540 eV. HSE06, DD-PBE0 and HISS are single points at those structures, at 510 eV. DD-PBE0 has 1/ε∞ = 0.253 of exact exchange, by the film's calculated ε∞, and HISS is a double range-separated hybrid. An even number of electrons was relaxed without spin, and then tested for a lower magnetic state in r²SCAN, but not in the hybrids. \"HSE06, relaxed\" has each structure converged again in HSE06. The search alone was at the k-point (½, ½, ½). A site is named by the metals about its O in the perfect film. A vacancy's site is the O's place that is left over when all O are matched to those by the least movement. The vacancy was relaxed at every O, and again with each near O halfway into it. Further starts came from a learned potential, which relaxed nine hard shakes at every O, and annealed the 16 lowest sites for 16 ps at up to 900 K. The neutral vacancy was relaxed at every O and about the lowest ionised forms, with metals drawn together, but had no anneal of its own, which may raise the level. A neutral form counts only if it keeps its electrons, though one that gives them to the conduction band may lie lower. A minimum or a hop wasn't kept if its atoms that move over 0.5 Å (16 or more, for a neutral form) form a chain across the cell, and so join their own images. A glass can relax for good when it's disturbed. So at low or limiting minima the defect was undone and the film relaxed, and any gain of over 0.05 eV was added back there, and at each minimum that is nearer to that film than to the first. That test can miss a gain, so a low site may still owe some of its depth to one. It can also find a gain that a form hadn't taken, which puts that form too high. A vacancy's O was put back in its own place and in other holes, 24 of them for the lowest sites. A minimum's chain across the cell was counted from the first film. But once the search had ended, up to two refused minima of charge +2 were tested further, if they lay over 0.05 eV under the lowest and had no chain as counted from a film that had relaxed for good. Each was kept if it stayed that low after more tests for a gain, and also after allowing for its change against plain vacancies in a cell four times as large. A gain that those tests found was also added back at any kept minimum that is nearer to its film than to every earlier one. The table's energies are r²SCAN single points at 540 eV on the search's structures. An O's lowest minimum may also be one that the search for hops came upon, and the low sites were searched hardest. The cell's lowest were relaxed again at 540 eV. A linear fit of ours, of the hybrids' energies to interatomic distances, then picked any further minima of charge +2 that a hybrid might put under the lowest, and up to three of those were converged too. One was passed over if it lay in another relaxed film, or if its own or a neighbour's undoing showed a gain in r²SCAN, or by that fit one of over half its depth in a hybrid. No value is the fit's. A formation energy has the Fermi level at the same method's conduction edge, with the atoms at rest, counts O from ½O₂ and H from ½H₂, and has Kumagai and Oba's correction for a charge's images, as the mean over the cell's converged structures at that charge. The level is the Fermi level at which the lowest forms that were found at the two charges tie, wherever they lie in the cell. It's counted from that edge, so one in the gap is negative. Lengths, charges and harmonic wavenumbers are r²SCAN's. In, Ga and Zn count as bonded to O within 2.65, 2.35 and 2.5 Å, and to H within 2.45, 2.2 and 2.25. A bond to O is broken or made if it passes that by 0.15 Å on both sides.", "film's_making": "The film is modelled by 6 cubic, periodic and stoichiometric cells of 150 atoms, with no surface and no hydrogen of their own. A learned potential cooled each from a melt, at 30 K/ps from 1,900 to 700 K, at no pressure. Most compositions were cooled more slowly, but those like this one then tend to crystallise. 2 more of this film's cells were dropped for beginning to crystallise. r²SCAN relaxed the cells to zero pressure, though a cube keeps a shear stress of about 1 GPa, and aged them: it put a vacancy (neutral, and +2) or a proton at each O, or a hydride beside each metal atom, relaxed, undid that and relaxed again, and kept any form that was over 0.04 eV lower with no O–O or metal–metal bond. A wider search can still find lower ones. A sputtered or ALD film isn't made so, and its structure may differ.", "known_errors": "In six cells of different compositions, r²SCAN's search for the ionised vacancy went on with more starts at every O, about 65% more hops and a longer anneal at 1,000 K, which lowered the lowest site in two, by 0.05 and 0.15 eV (2 and 10% of the long-range barrier). None of those cells was of lowered density. A minimum that is nearer to several relaxed films than to the first takes the greatest of their gains, which may be too much. At the search's own sites every method takes r²SCAN's gain, which the lowest has in about a third of the cells. Some of a site's depth in a hybrid may be a gain of the film's that r²SCAN lacks. The remaining tests were of defects at single sites in such films. Forms in five compositions were relaxed again in cells eight times as large, in r²SCAN at the lower cutoff and with no new search. Some bare vacancies then gave their electrons to the band, and fell by 0.4 to 1.5 eV (30% of r²SCAN's gap or more), so the small cell can hold forms that a film wouldn't. They were all three neutral ones whose filled level lay within 0.3 eV of the conduction edge, three of 13 from there to 0.7, and seven of nine at +1 within 0.6, but none of 13 deeper forms. With electrons kept at the defect, 39 levels moved by 0.05 eV (root mean square; 4% of that gap), and 81 formation energies by 0.06, but 20 others, in which more than five atoms move over 0.5 Å, by 0.18 (15%). At the same structures, 16 r²SCAN levels differed in VASP by 0.04 eV, and 40 formation energies by 0.07 (root mean squares; 3 and 5% of the gap). From each method's conduction edge, 29 levels lay on average 0.57 eV higher in r²SCAN than in the RPA with G₀W₀'s edge, and 0.40 higher in HSE06 (19 and 14% of G₀W₀'s gap). DD-PBE0's and HISS's differed from the RPA's by 2 and 5% of it (root mean squares), though their gaps are 17% wider.", "lab_check": "We found no measured thermodynamic level or formation energy of this defect in an amorphous film, so those and their trends with composition are unchecked. In crystalline ZnO, each method makes the vacancy deep, with no stable +1 charge, as is observed. Its filled level's depth there was 32% (1.0 eV) less than its absorption peak's energy in HSE06, which misses our bar of 0.8 eV, and 9 to 11% less in DD-PBE0 and HISS. With no bar set, 53 neutral vacancies' filled levels in amorphous InGaZnO₄ were compared with the mean optical depths of states in two sorts of transistor, which were put down to vacancies only by comparison with DFT. On average HSE06's were 17 and 31% too shallow, DD-PBE0's 36 and 13% too deep, and HISS's within 15%. HSE06's gap of amorphous InGaZnO₄ is 21% under measured ones, and DD-PBE0's and HISS's are 8 to 9% over.", "cell": {"name": "cell 3", "atoms": "In12 Zn60 O78", "side_Å": 12.24, "film's_density_g/cm³": 5.92, "defects_per_cm³": "5e+20"}, "table_in_r²SCAN": {"columns": "the O that was taken out and its metals; after a plain relaxation, the O whose place is vacant, the furthest move of an atom in Å and the energy; and the energy of the lowest minimum that was found with the first O's place vacant. Energies are in eV, over the table's lowest.", "rows": ["72 InZn3 72 0.8 1.86 1.86", "73 InZn3 73 0.5 1.64 1.64", "74 InZn3 74 0.7 0.68 0.26", "75 InZn4 75 1.2 1.54 1.41", "76 InZn3 76 0.6 1.88 1.58", "77 Zn4 77 1.2 2.27 2.27", "78 InZn3 78 0.6 3.16 3.16", "79 In2Zn 79 0.6 1.76 1.30", "80 InZn3 80 0.7 3.09 3.09", "81 In3Zn 81 0.6 1.52 1.52", "82 Zn4 82 0.9 1.32 1.00", "83 In2Zn2 81 2.3 1.52 1.73", "84 Zn4 84 0.7 1.23 1.23", "85 Zn4 85 0.6 2.77 2.77", "86 InZn3 86 0.9 2.36 2.07", "87 Zn4 87 0.6 1.86 1.81", "88 InZn3 127 2.0 1.11 1.56", "89 In3Zn 89 0.6 1.94 1.81", "90 In2Zn2 90 0.6 2.40 2.32", "91 InZn3 91 0.6 1.58 1.58", "92 Zn4 92 1.3 1.27 0.88", "93 InZn3 93 0.6 1.93 1.15", "94 In2Zn 94 0.8 1.23 1.23", "95 Zn4 95 0.5 1.96 1.39", "96 Zn4 96 1.2 0.58 0.45", "97 InZn3 97 1.0 2.49 2.17", "98 InZn3 98 0.7 1.94 1.94", "99 Zn4 99 0.5 2.29 1.54", "100 InZn3 100 1.1 1.60 1.17", "101 Zn4 101 0.8 1.78 1.78", "102 In2Zn2 102 0.6 2.05 1.82", "103 In2Zn2 103 1.4 0.48 0.15", "104 Zn4 108 1.7 0.17 0.19", "105 InZn2 105 0.5 1.85 1.73", "106 In2Zn2 74 1.7 0.82 0.73", "107 In2Zn2 107 1.1 0.97 0.97", "108 Zn4 108 1.4 0.17 0.00", "109 Zn4 109 0.4 2.24 1.78", "110 InZn3 110 1.4 1.35 1.23", "111 InZn3 111 0.6 2.65 2.35", "112 Zn4 112 1.3 1.35 1.32", "113 InZn3 113 0.7 1.30 0.87", "114 InZn3 114 0.7 2.52 2.52", "115 InZn3 115 0.6 1.77 1.03", "116 InZn3 116 0.6 2.27 2.27", "117 InZn3 117 0.9 1.64 1.01", "118 Zn4 118 0.6 1.98 1.98", "119 Zn4 119 0.8 2.10 2.09", "120 InZn4 120 0.8 0.01 0.01", "121 In3Zn 121 0.7 1.54 1.54", "122 Zn4 122 0.7 1.75 1.02", "123 Zn4 123 0.7 1.70 1.70", "124 Zn4 124 0.6 2.20 1.95", "125 Zn4 125 0.6 1.40 1.40", "126 Zn4 126 0.7 1.37 0.78", "127 Zn4 127 1.1 1.11 0.58", "128 In2Zn2 128 0.7 1.98 1.85", "129 InZn3 129 0.9 1.59 1.59", "130 In2Zn2 130 0.7 0.64 0.43", "131 Zn4 131 1.1 1.57 1.37", "132 InZn2 132 1.3 1.47 1.26", "133 Zn4 133 0.8 1.58 1.58", "134 InZn4 134 0.9 1.31 1.19", "135 Zn4 135 0.8 1.60 1.23", "136 InZn3 136 0.8 1.11 1.00", "137 Zn4 137 0.8 1.50 1.50", "138 Zn4 138 0.9 1.69 1.69", "139 In2Zn2 139 0.8 1.69 1.69", "140 InZn3 140 0.9 1.95 1.73", "141 Zn4 141 1.1 2.37 2.37", "142 Zn4 142 1.2 0.98 0.59", "143 InZn3 103 1.8 0.48 0.36", "144 Zn4 144 0.7 1.98 1.90", "145 InZn3 145 1.1 1.61 1.61", "146 InZn3 107 1.8 1.55 2.07", "147 InZn3 147 0.7 2.30 1.97", "148 InZn3 148 1.1 2.61 2.61", "149 In2Zn2 149 0.7 1.44 1.10"], "after_a_plain_relaxation": {"mean_eV": 1.64, "standard_deviation_eV": 0.63, "mean_by_metals_eV": {"InZn4": "0.95 at 3 sites", "In2Zn2": "1.40 at 10 sites", "Zn4": "1.60 at 30 sites", "In3Zn": "1.67 at 3 sites", "InZn3": "1.86 at 28 sites"}}}, "cell's_gap_eV": {"r²SCAN": 0.87, "HSE06": 1.99, "DD-PBE0": 2.71, "HISS": 2.87, "HSE06, relaxed": 2.01}, "lowest_at_charge_+2": [{"site": "O 108 (Zn4)", "its_metals_in_the_perfect_film_(and_how_many_O_each_has)": "Zn at 1.97 Å (5 O), Zn at 2.02 Å (4 O), Zn at 2.05 Å (4 O), Zn at 2.15 Å (5 O)", "film's_change": {"furthest_move": "O by 1.61 Å", "move_over_0.5_Å": "13 O and 5 Zn", "bonds_broken": "3 In–O and 12 Zn–O", "bonds_made": "11 Zn–O"}, "atoms_within_3.5_Å_xyz": "O -0.44 -1.24 -0.95; O -0.56 0.76 1.68; Zn 1.45 -1.28 -0.58; Zn -1.55 0.56 -1.35; Zn -0.66 -1.12 1.80; Zn 0.83 2.04 1.20; O 1.99 0.07 -1.83; Zn 0.93 1.73 -2.11; O 1.83 2.38 -0.39; O -2.87 0.97 -0.05; O -0.93 2.36 -1.91; Zn -1.61 -2.85 -0.50; O -0.80 -2.94 1.31; Zn -2.55 0.87 1.96; Zn -0.67 -1.58 -2.88", "formation_energy_eV": {"r²SCAN": 1.69, "HSE06": 1.88, "DD-PBE0": 2.52, "HISS": 2.8, "HSE06, relaxed": 1.91}, "notes": ["Here or in a minimum beside it the film itself has relaxed for good, for which 0.28 eV, from the search, was added to every method's energy."]}, {"site": "O 120 (InZn4)", "its_metals_in_the_perfect_film_(and_how_many_O_each_has)": "Zn at 2.00 Å (5 O), Zn at 2.02 Å (5 O), Zn at 2.06 Å (4 O), Zn at 2.17 Å (5 O), In at 2.17 Å (6 O)", "film's_change": {"furthest_move": "O by 0.85 Å", "move_over_0.5_Å": "1 O", "bonds_broken": "1 In–O", "bonds_made": "1 Zn–O"}, "atoms_within_3.5_Å_xyz": "Zn -2.07 -0.40 0.00; Zn 1.84 0.48 -1.08; O -1.20 -0.18 1.88; In 0.95 -0.05 2.03; Zn -0.43 2.19 0.55; Zn 0.16 -2.34 -0.53; O 1.07 -1.21 -1.81; O 0.81 -2.01 1.32; O -1.65 -0.22 -2.04; O 0.89 2.32 -0.90; O -2.11 1.64 -0.11; O 2.63 0.40 0.73; O 0.73 2.07 2.08; O -1.78 -2.49 0.50; Zn -1.02 -2.22 2.26; Zn -0.27 -0.62 -3.31", "formation_energy_eV": {"r²SCAN": 1.7, "HSE06": 1.91, "DD-PBE0": 2.56, "HISS": 2.96, "HSE06, relaxed": 1.95}}, {"site": "O 120 (InZn4)", "its_metals_in_the_perfect_film_(and_how_many_O_each_has)": "Zn at 2.00 Å (5 O), Zn at 2.02 Å (5 O), Zn at 2.06 Å (4 O), Zn at 2.17 Å (5 O), In at 2.17 Å (6 O)", "film's_change": {"furthest_move": "Zn by 1.08 Å", "move_over_0.5_Å": "4 Zn and 6 O", "bonds_broken": "1 In–O and 7 Zn–O", "bonds_made": "5 Zn–O"}, "atoms_within_3.5_Å_xyz": "Zn -2.06 -0.66 -0.22; In 0.93 0.04 2.07; Zn 1.95 0.54 -1.04; O -2.03 1.25 -0.03; O 0.80 -1.92 1.26; O 1.17 -1.12 -1.85; Zn 0.43 -2.34 -0.61; Zn -0.49 2.45 0.43; O 0.99 2.37 -0.90; O -1.65 -0.39 -2.18; O 2.66 0.41 0.78; O -1.08 -0.27 2.58; O 0.68 2.15 2.03; O -1.93 -2.48 0.63; Zn -0.96 -2.26 2.29; Zn -2.31 1.46 -2.07; Zn -0.20 -0.64 -3.41", "formation_energy_eV": {"r²SCAN": 1.72, "HSE06": 1.87, "DD-PBE0": 2.51, "HISS": 2.78, "HSE06, relaxed": 1.9}}, {"site": "O 108 (Zn4)", "its_metals_in_the_perfect_film_(and_how_many_O_each_has)": "Zn at 1.97 Å (5 O), Zn at 2.02 Å (4 O), Zn at 2.05 Å (4 O), Zn at 2.15 Å (5 O)", "film's_change": {"furthest_move": "O by 1.62 Å", "move_over_0.5_Å": "12 O and 5 Zn", "bonds_broken": "2 In–O and 12 Zn–O", "bonds_made": "10 Zn–O"}, "atoms_within_3.5_Å_xyz": "O -0.47 -1.25 -1.00; O -0.64 0.80 1.72; Zn 1.41 -1.31 -0.63; Zn -0.63 -1.09 1.77; Zn -1.59 0.57 -1.50; Zn 0.78 2.04 1.20; O 2.00 0.06 -1.85; Zn 0.95 1.70 -2.16; O 1.80 2.35 -0.40; O -2.87 0.98 -0.17; O -0.90 2.35 -2.02; O -0.85 -2.90 1.28; Zn -2.63 0.77 1.81; Zn -1.63 -2.85 -0.55; Zn -0.70 -1.57 -2.94", "formation_energy_eV": {"r²SCAN": 1.74, "HSE06": 1.91, "DD-PBE0": 2.55, "HISS": 2.77, "HSE06, relaxed": 1.94}, "notes": ["Here or in a minimum beside it the film itself has relaxed for good, for which 0.28 eV, from the search, was added to every method's energy."]}, {"site": "O 120 (InZn4)", "its_metals_in_the_perfect_film_(and_how_many_O_each_has)": "Zn at 2.00 Å (5 O), Zn at 2.02 Å (5 O), Zn at 2.06 Å (4 O), Zn at 2.17 Å (5 O), In at 2.17 Å (6 O)", "film's_change": {"furthest_move": "Zn by 1.10 Å", "move_over_0.5_Å": "3 Zn and 6 O", "bonds_broken": "1 In–O and 5 Zn–O", "bonds_made": "4 Zn–O"}, "atoms_within_3.5_Å_xyz": "In 0.88 -0.01 2.03; Zn 1.91 0.49 -1.09; Zn -2.15 -0.70 -0.27; Zn -0.57 2.30 0.37; O 0.75 -1.96 1.23; O -2.14 1.21 -0.08; O 1.10 -1.15 -1.89; Zn 0.39 -2.37 -0.65; O 0.91 2.33 -0.94; O 2.60 0.37 0.74; O -1.14 -0.30 2.51; O -1.73 -0.42 -2.23; O 0.62 2.10 1.97; O -2.00 -2.50 0.57; Zn -1.04 -2.29 2.24", "formation_energy_eV": {"r²SCAN": 1.74, "HSE06": 1.93, "DD-PBE0": 2.58, "HISS": 2.92, "HSE06, relaxed": 1.97}}], "lowest_at_charge_0,_from_198_starts": [{"site": "O 132 (InZn2)", "trapped_electrons": {"of_the_highest_filled_level": "In with 4 O has 21% (and gains 0.75 e), Zn with 3 O has 14% (and gains 0.33 e)", "closest_of_those_metals": "In–Zn at 2.58 Å, against 3.09 in the perfect film"}, "film's_change": {"furthest_move": "Zn by 0.57 Å", "move_over_0.5_Å": "1 Zn"}, "atoms_within_3.5_Å_xyz": "In 0.25 1.55 0.45; Zn -0.46 -0.64 1.62; Zn 1.06 -1.19 -2.04; Zn -2.08 -1.37 -0.89; O -1.25 -2.28 0.63; O 1.99 -2.04 -0.61; Zn -0.76 1.09 -2.64; O -2.42 0.40 -1.64; Zn 0.62 -2.83 0.75; O -0.75 -1.76 -2.32; O -0.16 2.62 -1.65; O -1.83 2.43 0.98; O 0.87 -1.90 2.49; O 1.35 0.39 -3.00; O -1.98 -0.14 2.74; O 1.29 1.88 2.55; O 1.94 2.86 0.21", "formation_energy_eV": {"r²SCAN": 2.88, "HSE06": 2.66, "DD-PBE0": 2.67, "HISS": 3.03, "HSE06, relaxed": 2.66}}, {"site": "O 137 (Zn4)", "trapped_electrons": {"of_the_highest_filled_level": "Zn with 3 O has 14% (and gains 0.41 e), Zn with 3 O has 13% (and gains 0.43 e), Zn with 3 O has 11% (and gains 0.33 e)", "closest_of_those_metals": "Zn–Zn at 2.49 Å, against 3.02 in the perfect film"}, "film's_change": {"furthest_move": "Zn by 0.67 Å", "move_over_0.5_Å": "1 Zn", "bonds_made": "1 Zn–O"}, "atoms_within_3.5_Å_xyz": "Zn 0.53 -1.44 -0.27; Zn -0.67 0.57 -1.33; Zn 1.43 0.82 0.25; O 0.44 1.67 1.74; Zn -1.00 0.53 2.44; O -1.20 -2.62 -0.35; O 1.09 -2.33 1.40; O -2.29 1.73 -0.81; O 3.04 -0.24 0.73; O -2.05 -0.48 -2.38; O 0.18 1.96 -2.53; O -1.22 -1.37 2.78; O 2.30 2.41 -0.65; Zn 2.07 1.45 -2.39; O 1.53 -2.71 -1.57", "formation_energy_eV": {"r²SCAN": 3.15, "HSE06": 3.0, "DD-PBE0": 3.02, "HISS": 3.45, "HSE06, relaxed": 2.99}}], "level_(+2/0)_from_the_conduction_edge_eV": {"r²SCAN": 0.6, "HSE06": 0.39, "DD-PBE0": 0.08, "HISS": 0.13, "HSE06, relaxed": 0.38}, "methods_agree_on_its_sign": true, "notes": ["The defect was undone at 61 minima of charge +2, and gains of up to 0.50 eV were added back at 74 of all 526.", "In the search's r²SCAN a refused minimum lay 0.65 eV (52% of the long-range barrier) under the lowest site, in a film that had relaxed for good, with the gain that was then known added back. It wasn't kept, as its own or a neighbouring minimum's test found a still lower film, though it may not have taken all that gain.", "In the search's r²SCAN a refused minimum lay 0.54 eV (43% of the long-range barrier) under the lowest site, in a film that had relaxed for good, with the gain that was then known added back. It wasn't kept, as its own or a neighbouring minimum's test found a still lower film, though it may not have taken all that gain.", "After those tests another refused minimum of that sort lay 0.20 eV (16% of the long-range barrier) under the lowest that is kept, in the search's r²SCAN. It didn't have the full tests, which most such minima fail."], "run_times": ["rough r²SCAN relaxations of a search, in our DFT code, 105 runs (149 to 150 atoms): 36 to 1,505 s each on 4 vCPUs (AMD EPYC, Intel Xeon).", "relaxations with a learned potential, and not DFT, 2 runs (149 atoms): 58 to 67 s each on one shared H100.", "anneals by molecular dynamics, and relaxations with a learned potential, and not DFT, 2 runs (149 atoms): 310 to 316 s each on one shared H100.", "r²SCAN single points at the search's sites, with the search for lower states, in our DFT code, 6 runs (149 atoms): 23 to 98 s each on one H100.", "r²SCAN relaxation and single point, in our DFT code, 11 runs (149 to 150 atoms): 152 to 339 s each on 8 vCPUs (AMD EPYC, Intel Xeon).", "single points in HSE06, DD-PBE0, HISS, with the search for lower states, in our DFT code, 24 runs (149 to 150 atoms): 34 to 60 s each on one H100.", "HSE06 relaxation and single point, in our DFT code, 11 runs (149 to 150 atoms): 20 to 31 s each on one H100.", "single points in r²SCAN, HSE06, DD-PBE0, HISS, with the search for lower states, in our DFT code (150 atoms): 119 s on one H100.", "single points in HSE06, with the search for lower states, in our DFT code (150 atoms): 34 s on one H100.", "the whole cell's rough r²SCAN force constants, by finite differences, in our DFT code, 18 runs (149 atoms): 100 to 170 s each on one H100.", "r²SCAN saddle search and single point, in our DFT code, 13 runs (149 atoms): 148 to 541 s each on 8 vCPUs (AMD EPYC, Intel Xeon).", "HSE06 saddle search and single point, in our DFT code, 12 runs (149 atoms): 21 to 52 s each on one H100.", "the molecule O₂ in each method, in our DFT code (2 atoms): 44 s on one H200."]}